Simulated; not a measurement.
{"formula": "Ba5P2OS", "space_group": "Cmc2_1", "property": "band gap", "method": {"name": "HSE06, without phonons or spin–orbit coupling, but for the values that name the coupling", "program": "dft", "known_error": "In our tests on 150 semiconductors to which it gave 1 to 4 eV, HSE06 missed the measured gap by 0.3 eV on average, and was up to about 1 eV too narrow in ionic ones."}, "notes": ["Coordinates of k are in the reciprocal axes of the conventional cell."], "values": {"band_gap_eV": 1.25, "gap_type": "direct", "valence_top_at": "zone-boundary point k = (0, 1, 0)", "conduction_bottom_at": "zone-boundary point k = (0, 1, 0)", "least_direct_gap_eV": 1.25, "band_gap_with_spin_orbit_eV": 1.25}, "structure": {"cell": {"a": 4.618, "b": 18.741, "c": 12.985}, "sites": [["Ba", "4a", 0, 0.0063, 0], ["Ba", "4a", 0, 0.1347, 0.2245], ["Ba", "4a", 0, 0.1723, 0.5819], ["Ba", "4a", 0, 0.2116, 0.9023], ["Ba", "4a", 0, 0.4626, 0.2554], ["P", "4a", 0, 0.3711, 0.5361], ["P", "4a", 0, 0.3881, 0.9124], ["O", "4a", 0, 0.041, 0.6771], ["S", "4a", 0, 0.2964, 0.2358]], "relaxed_in": "r²SCAN+rVV10", "starting_structure": "a calculated one from the Alexandria database"}, "ground_state": {"method": "r²SCAN+rVV10", "program": "dft", "energy_above_hull_meV_per_atom": 49, "band_gap_eV": 0.85, "magnetic_order": "none"}, "notes_on_the_results": {"notes": ["Spin–orbit coupling doesn't change the gap in r²SCAN on this structure, and so is taken not to change HSE06's."]}, "run_times": {"this_property": ["HSE06 single point with band energies (18 atoms, 24 k-points, bands at 2 k-points): 49 s on 32 vCPUs (AMD EPYC).", "r²SCAN single point, 2 runs (18 atoms): 21 s (20 k-points) and 49 s (80 k-points) on 4 vCPUs (AMD EPYC).", "r²SCAN single point with band energies, 2 runs (18 atoms, 80 k-points): 14 s (bands at 4 k-points) and 28 s (bands at 69 k-points) on 16 vCPUs (AMD EPYC).", "r²SCAN+SOC single point with band energies (18 atoms, 48 k-points, with a search for the band edges over many further k-points): 89 s on 16 vCPUs (AMD EPYC).", "Together these used 66 vCPU-minutes.", "Of these, the runs added for a study of the band edges with spin–orbit coupling (methods run: r²SCAN, r²SCAN+SOC) used 40 vCPU-minutes.", "A calculation may also rest on runs that weren't added for it."]}}